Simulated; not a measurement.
{"series": "Ru on C's site in diamond, at each charge, as a scatterer of heat", "what_changes": "the charge", "about": "These values are gathered from the members' own records, and the series may have further members that aren't given here. A pair of members is compared in the methods that have both. The methods disagree on it if two put it in opposite orders, each by more than any stated margin, and it's otherwise too close to tell if one is within that margin. Signs are counted likewise. A percentage is null where the mean size is within the margin. Agreement between methods doesn't show that they're right.", "quantities": [{"quantity": "the thermal resistivity that 1e20 defects per cm³ add at 300 K, in m K/kW", "methods_and_checks": ["Each value is from VASP's force constants in that method, our T-matrix for one defect, and phono3py's Boltzmann equation, with our own sum over the three lowest branches. HSE06 and PBEsol take part of their force constants from r²SCAN, so the three aren't independent. Scattering by free carriers is left out, and for dopants that give them the measured added resistivity is typically four times r²SCAN's. For other impurities r²SCAN's is typically off by a factor of 1.6, either way. Both missed our pass mark of 1.5. Defects nearly always lower the conductivity, so the tally of signs says little here."], "members": [{"member": "a charge of +1", "note": "It's rough in r²SCAN, for a reason that its own record gives.", "r²SCAN": 1.73}, {"member": "a charge of 0", "r²SCAN": 1.48, "HSE06": 1.38, "PBEsol": 1.46}]}, {"quantity": "the fall in the conductivity, as a mean over directions, at 300 K with 1e20 defects per cm³, in per cent", "methods_and_checks": ["Each value is from VASP's force constants in that method, our T-matrix for one defect, and phono3py's Boltzmann equation, with our own sum over the three lowest branches. HSE06 and PBEsol take part of their force constants from r²SCAN, so the three aren't independent. Scattering by free carriers is left out, and for dopants that give them the measured added resistivity is typically four times r²SCAN's. For other impurities r²SCAN's is typically off by a factor of 1.6, either way. Both missed our pass mark of 1.5. Defects nearly always lower the conductivity, so the tally of signs says little here."], "members": [{"member": "a charge of +1", "note": "It's rough in r²SCAN, for a reason that its own record gives.", "r²SCAN": 79.5}, {"member": "a charge of 0", "r²SCAN": 77.0, "HSE06": 77.6, "PBEsol": 76.5}]}, {"quantity": "the guest's mean stiffness against being moved alone, as a change in per cent from that of the atom that it replaces", "methods_and_checks": ["Each value is from VASP's force constants in that method, our T-matrix for one defect, and phono3py's Boltzmann equation, with our own sum over the three lowest branches. HSE06 and PBEsol take part of their force constants from r²SCAN, so the three aren't independent. Scattering by free carriers is left out, and for dopants that give them the measured added resistivity is typically four times r²SCAN's. For other impurities r²SCAN's is typically off by a factor of 1.6, either way. Both missed our pass mark of 1.5."], "members": [{"member": "a charge of +1", "note": "It's rough in r²SCAN, for a reason that its own record gives.", "r²SCAN": -5.0}, {"member": "a charge of 0", "r²SCAN": 5.0, "HSE06": 0.0, "PBEsol": 3.0}]}]}